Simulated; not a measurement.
{"formula": "Rb3FeO3", "space_group": "C2/m", "property": "phonon spectrum", "method": {"name": "harmonic phonons by finite displacements in r²SCAN+U", "program": "The DFT code for the forces and phonopy 4.13 for the interpolation, with our own scripts for the force constants and sums", "known_error": "In our tests of r²SCAN on magnetic insulators, mostly with a U, the highest optical frequency at Γ, without any longitudinal shift, was typically 1% from the measured one and at worst 35% (17 crystals), and the entropy, which lacks the spins' part, up to 22% too low (4)."}, "notes": ["The force constants are from frozen waves at 6 distinct wavevectors, on a superlattice that is at least 13 Å across.", "The LO–TO splitting is from Born charges and ε∞ found by perturbation theory with PBEsol+U, on the crystal as relaxed in PBEsol+U, with a U of 3.5 eV on Fe, so the longitudinal modes and the highest frequency are less sure than the rest.", "The optical frequencies at Γ are without the shift of the longitudinal modes.", "The sums over the modes are given whether or not the crystal survives to each temperature, and leave out anharmonicity, thermal expansion and the spins' part.", "An instability between the calculated wavevectors could be missed, as could a weak one to a uniform strain.", "The Debye temperature is that of a Debye spectrum with the same mean frequency, and can lie far from the usual one, which rests on the sound waves.", "The dispersion's lines are in the reciprocal axes of the conventional cell, and run from Γ up to the wave that doubles the primitive cell. A point with * is interpolated, which is least sure for the lowest branches, and can make a real mode imaginary. At ζ = 0 the longitudinal modes have their shift for that direction.", "Wavevectors q are in the reciprocal axes of the conventional cell. After ≡ comes the shortest equivalent one.", "The remaining notes are on the crystal's structure and ground state.", "In our tests on oxides, the gap in r²SCAN with a U missed measured ones by 0.5 eV on average, and was about as often too wide as too narrow.", "r²SCAN+U can choose the wrong magnetic order, or give one to a crystal that really has none."], "caution": "Some of these results are doubtful; see the notes after them.", "structure": {"cell": {"a": 7.442, "b": 11.499, "c": 6.794, "beta": 103.62}, "sites": [["Rb", "4g", 0, 0.1899, 0], ["Rb", "4h", 0, 0.2632, 0.5], ["Rb", "4i", 0.3725, 0, 0.1524], ["Fe", "4i", 0.1643, 0, 0.6449], ["O", "4i", 0.0965, 0, 0.3481], ["O", "8j", 0.2144, 0.3672, 0.2351]], "relaxed_in": "r²SCAN+U (U = 2.5 eV on Fe)", "starting_structure": "a calculated one from the Materials Project"}, "values": {"has_imaginary_modes": null, "highest_frequency_cm-1": 643, "optical_frequencies_at_gamma_cm-1": [43, 50, 56, 71, 72, 72, 76, 84, 85, 90, 91, 94, 108, 110, 115, 126, 127, 130, 148, 153, 153, 189, 202, 222, 230, 235, 242, 262, 269, 303, 327, 399, 467, 486, 548, 566, 575, 594, 633], "highest_longitudinal_frequency_at_gamma_cm-1": 636, "frequencies_at_zone_boundary_cm-1": {"q = (1, 0, 0) ≡ (0, 1, 0)": [7, 41, 43, 58, 59, 62, 69, 70, 76, 77, 78, 86, 87, 100, 103, 106, 114, 115, 118, 129, 130, 152, 152, 153, 186, 216, 219, 232, 237, 245, 261, 270, 302, 333, 399, 466, 491, 554, 563, 594, 628, 643], "q = (1, 0, 1/2) ≡ (0, 1, 1/2)": [33, 46, 60, 61, 68, 68, 75, 76, 81, 85, 86, 87, 90, 100, 101, 102, 103, 110, 118, 120, 120, 133, 155, 165, 172, 205, 226, 228, 233, 249, 266, 301, 303, 304, 395, 484, 494, 552, 584, 598, 600, 633], "q = (1/2, 1/2, 1/2)": [38, 47, 51, 54, 67, 68, 71, 71, 83, 84, 86, 86, 90, 94, 99, 101, 105, 116, 116, 124, 134, 142, 153, 157, 183, 188, 223, 240, 245, 256, 258, 272, 298, 321, 394, 483, 499, 563, 572, 592, 596, 636], "q = (1/2, 1/2, 0)": [42, 46, 49, 54, 58, 67, 74, 75, 80, 82, 82, 88, 90, 98, 98, 103, 112, 117, 118, 122, 134, 137, 158, 158, 184, 197, 224, 231, 237, 245, 267, 299, 300, 306, 398, 466, 522, 552, 576, 595, 607, 635], "q = (0, 0, 1/2)": [43, 43, 48, 51, 53, 64, 68, 72, 74, 78, 80, 86, 95, 98, 99, 105, 107, 108, 110, 120, 140, 144, 155, 168, 182, 199, 227, 233, 239, 249, 272, 289, 299, 321, 397, 485, 521, 549, 569, 572, 616, 631]}, "dispersion_cm-1": {"(ζ, 0, 0)": {"ζ = 0": [0, 0, 0, 43, 51, 56, 71, 72, 73, 76, 84, 85, 90, 91, 98, 108, 110, 115, 126, 130, 130, 153, 153, 173, 189, 202, 222, 230, 235, 245, 262, 292, 303, 327, 399, 468, 532, 548, 566, 575, 616, 633], "ζ = 1/2*": [37, 44, 49, 56, 62, 65, 72, 76, 77, 79, 82, 85, 94, 94, 102, 110, 110, 114, 120, 121, 131, 142, 154, 158, 182, 196, 227, 232, 237, 243, 267, 298, 300, 308, 398, 466, 527, 553, 568, 596, 607, 635], "ζ = 1": [7, 41, 43, 58, 59, 62, 69, 70, 76, 77, 78, 86, 87, 100, 103, 106, 114, 115, 118, 129, 130, 152, 152, 153, 186, 216, 219, 232, 237, 245, 261, 270, 302, 333, 399, 466, 491, 554, 563, 594, 628, 643]}, "(0, ζ, 0)": {"ζ = 0": [0, 0, 0, 43, 50, 56, 71, 72, 72, 82, 85, 90, 91, 94, 95, 108, 115, 126, 127, 128, 130, 148, 153, 153, 201, 211, 222, 230, 235, 242, 262, 269, 312, 327, 399, 467, 486, 548, 566, 594, 633, 636], "ζ = 1/2*": [19, 30, 41, 47, 52, 61, 67, 69, 77, 82, 84, 86, 88, 92, 100, 103, 116, 122, 125, 128, 129, 149, 152, 154, 197, 209, 221, 231, 242, 244, 256, 269, 307, 330, 399, 467, 489, 550, 565, 594, 630, 640], "ζ = 1": [7, 41, 43, 58, 59, 62, 69, 70, 76, 77, 78, 86, 87, 100, 103, 106, 114, 115, 118, 129, 130, 152, 152, 153, 186, 216, 219, 232, 237, 245, 261, 270, 302, 333, 399, 466, 491, 554, 563, 594, 628, 643]}, "(0, 0, ζ)": {"ζ = 0": [0, 0, 0, 43, 51, 56, 71, 72, 74, 76, 84, 85, 90, 91, 94, 108, 110, 117, 126, 130, 146, 153, 153, 163, 189, 202, 222, 230, 235, 250, 262, 286, 303, 327, 399, 485, 514, 548, 566, 575, 613, 633], "ζ = 1/4*": [25, 29, 44, 46, 52, 60, 68, 69, 69, 74, 86, 90, 92, 96, 98, 104, 107, 112, 124, 126, 137, 154, 155, 164, 186, 200, 224, 234, 238, 243, 267, 293, 297, 324, 398, 485, 517, 548, 567, 574, 614, 632], "ζ = 1/2": [43, 43, 48, 51, 53, 64, 68, 72, 74, 78, 80, 86, 95, 98, 99, 105, 107, 108, 110, 120, 140, 144, 155, 168, 182, 199, 227, 233, 239, 249, 272, 289, 299, 321, 397, 485, 521, 549, 569, 572, 616, 631]}}, "density_of_states": {"bin_width_cm-1": 40, "percent_of_modes": [3, 20, 22, 11, 6, 7, 7, 5, 1, 2, 0, 1, 3, 2, 6, 4, 0]}, "mean_frequency_cm-1": 216, "mean_frequency_by_element_cm-1": {"Rb": 88, "Fe": 260, "O": 328}, "debye_temperature_of_the_mean_frequency_K": 414, "widest_gap_cm-1": 66, "branch_groups": [{"branches": 34, "range_cm-1": [0, 333], "kinetic_energy_percent": {"Rb": 53, "O": 34, "Fe": 13}}, {"branches": 1, "range_cm-1": [392, 399], "kinetic_energy_percent": {"O": 90, "Fe": 10}}, {"branches": 2, "range_cm-1": [465, 533], "kinetic_energy_percent": {"O": 74, "Fe": 25}}, {"branches": 5, "range_cm-1": [548, 643], "kinetic_energy_percent": {"O": 84, "Fe": 16}}], "zero_point_energy_meV_per_atom": 40.1, "vibrational_free_energy_meV_per_atom": {"50 K": 39, "100 K": 34, "200 K": 14, "298 K": -16, "600 K": -150, "1000 K": -384}, "vibrational_entropy_J_per_K_mol_atoms": {"50 K": 5.2, "100 K": 13.3, "200 K": 25.3, "298 K": 33.7, "600 K": 49.9, "1000 K": 62.4}, "isochoric_heat_capacity_J_per_K_mol_atoms": {"50 K": 8.6, "100 K": 14.6, "200 K": 19.8, "298 K": 22.0, "600 K": 24.1, "1000 K": 24.6}, "isochoric_specific_heat_at_298_K_J_per_g_K": 0.428, "mean_on_site_force_constant_N_per_m": {"Rb": 46, "Fe": 321, "O": 132}, "rms_displacement_along_one_axis_at_298_K_Å": null, "rms_displacement_along_one_axis_at_0_K_Å": null, "rms_displacement_by_axis_at_298_K_Å": null}, "ground_state": {"method": "r²SCAN+U", "program": "dft", "energy_above_hull_meV_per_atom": 0, "magnetic_order": "antiferromagnetic"}, "notes_on_the_results": {"notes": ["The mode of 7 cm⁻¹ at the zone-boundary point q = (1, 0, 0) ≡ (0, 1, 0) is within the calculation's noise of zero, and so might be imaginary.", "The zone's boundary is listed only where a wave doubles the cell. The softest mode there has 80% of its kinetic energy on Rb and 18% on O. Rb moves furthest.", "A mode at Γ or on the zone's boundary is too soft, beside the calculation's noise, to be sure of its frequency or that it's real, so the displacements are unsettled and may be far off, and the sums at 50 to 200 K are less sure than the rest.", "The forces are those of its calculated antiferromagnetic order at 0 K."]}, "run_times": {"this_property": ["r²SCAN+U single point (14 atoms, 4×4×4 k-mesh, spin-polarised): 50 s on 4 vCPUs (AMD EPYC).", "r²SCAN+U single point, 105 runs (spin-polarised): from 10 s (14 atoms, 4×4×4 k-mesh) to 66 s (28 atoms, 32 k-points) on 16 vCPUs, summing to 52 min.", "PBEsol+U single point, 2 runs (14 atoms, spin-polarised): 23 s (36 k-points) and 65 s (150 k-points) on 4 vCPUs (Intel Xeon 6975P-C).", "PBEsol+U relaxation (14 atoms, 36 k-points, spin-polarised, 5 steps): 24 s on 4 vCPUs (Intel Xeon 6975P-C).", "PBEsol+U single point with band energies, 2 runs (14 atoms, 150 k-points, spin-polarised): 25 s (bands at 5 k-points) and 4.0 min (bands at 64 k-points) on 4 vCPUs (AMD EPYC).", "PBEsol+U DFPT permittivity and Born charges with their ground state (14 atoms, 60 k-points, further k-points of its own for the field's response, spin-polarised): 6 s on one H100 GPU.", "phonopy, phonon spectrum and thermal properties from given force constants (14 atoms): 4 s on 4 vCPUs (AMD EPYC).", "phonopy, phonon density of states from given force constants (14 atoms): 2 s on 4 vCPUs (AMD EPYC).", "phonopy, phonon dispersion from given force constants (14 atoms): 2 s on 4 vCPUs (AMD EPYC).", "Together these used 14 vCPU-hours and 6 s of an H100."]}}